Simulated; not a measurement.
{"formula": "TiSi2", "space_group": "Fddd", "property": "relaxed structure and ground state", "method": {"name": "revPBE", "program": "dft", "in_general": "The crystal is relaxed with density functional theory in a plane-wave PAW code, using revPBE, a GGA functional, with spin. DFT starts from a learned potential's guess (PET-MAD or PET-OMat) where that lies near the starting structure, and from the starting structure too where the guess goes far. A few collinear magnetic orders are tried wherever a moment survives, and the relaxation keeps the starting symmetry unless such an order lowers it. All this is at 0 K, for perfectly ordered crystals, without zero-point energy, spin–orbit coupling, a Hubbard U or long-range dispersion forces."}, "values": {"volume_Å3_per_atom": 14.37, "density_g_per_cm3": 4.01, "formation_energy_eV_per_atom": -0.529, "band_gap_eV": 0.0, "magnetic_order": "none"}, "structure": {"origin_choice": 2, "cell": {"a": 4.829, "b": 8.31, "c": 8.593}, "sites": [["Ti", "8a", 0.125, 0.125, 0.125], ["Si", "16f", 0.125, 0.4621, 0.125]], "relaxed_in": "revPBE", "starting_structure": "a measured one from the Crystallography Open Database", "before_relaxation": {"space_group": "Fddd", "origin_choice": 2, "cell": {"a": 4.8, "b": 8.268, "c": 8.552}, "sites": [["Ti", "8a", 0.125, 0.125, 0.125], ["Si", "16f", 0.125, 0.4617, 0.125]]}}, "measured": ["Measured at an unlisted temperature: a = 4.800 Å, b = 8.268 Å and c = 8.552 Å (Materials Research Society Symposia Proceedings 646 N4.3.1, 2001; COD 1532210). The relaxed volume is 1.6% larger. In the measured cell, the relaxed fractional coordinates put every atom within 0.01 Å of its measured place."], "notes_on_the_results": {"notes": ["Relaxed TiSi₂: space group Fddd, 6 atoms in the primitive cell, 14.37 Å³ per atom, 4.01 g/cm³", "Neighbours: Ti has 10 Si (4 at 2.57, 4 at 2.77 and 2 at 2.80 Å) and 4 Ti at 3.22 Å. Si has 5 Si (2 at 2.54, 1 at 2.71 and 2 at 2.82 Å) and 5 Ti (2 at 2.57, 2 at 2.77 and 1 at 2.80 Å).", "Formation energy: −0.529 eV per atom, from hcp Ti (space group P6_3/mmc) and Si (space group Fd-3m).", "Magnetism: no moments. No lower state came from starting with parallel spins.", "Band gap (revPBE): none, so it is a metal. The density of states at the Fermi level, averaged over about 0.1 eV, is 0.39 per eV per atom."]}, "run_times": {"this_calculation": ["revPBE single point, 5 runs (6 atoms): from 3 s (360 k-points, light settings) to 9 s (360 k-points, spin-polarised, light settings) on 4 vCPUs (Intel Xeon), summing to 28 s.", "revPBE relaxation (6 atoms, 8×8×8 k-mesh, 7 steps): 28 s on 4 vCPUs (Intel Xeon).", "revPBE relaxation (6 atoms, 10×10×10 k-mesh, 4 steps): 5 s on 16 vCPUs (AMD EPYC).", "revPBE single point with band energies (6 atoms, 8×8×8 k-mesh, bands at 428 k-points): 4 s on 4 vCPUs (AMD EPYC).", "Together these used 5.3 vCPU-minutes."]}}